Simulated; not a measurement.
{"material": "amorphous SiO₂/largely crystalline HfO₂ with an oxide layer of 75% Dy and 25% Nb", "family": "dipole layers between amorphous silica and largely crystalline hafnia", "design": {"dopant": "Dy", "codopant": "Nb", "share": 25}, "added_cations_1e14_per_cm2": {"Dy": 5.44, "Nb": 1.81}, "method": "Learned potentials made this structure. NEP89 quenched the two films, and PET-MAD relaxed them, and then, with every mass set to 25 u, melted the middle of the stack at 5000 K, held it at 3200 K for 4.5 ps, cooled it to 1400 K in 9 ps and then to 100 K, and relaxed it. r²SCAN in our DFT code at 500 eV (PAW, Γ point, dipole correction) then relaxed it for up to 12 steps, towards 0.12 eV/Å. Atoms tagged 0 stayed where the potentials put them, and those tagged 2 moved as one body. The undoped stacks' and crystalline oxides' values were calculated beforehand in our DFT code, with the same PAW files. A threshold shift is the vacuum step of a blank, which is the same stack with a layer of HfO₂, less this stack's. The learned potential is poor for open 4f shells, so it melted Y in place of Dy, and only the DFT relaxation tells the two apart. There Dy is trivalent, with its 4f electrons held in the core, so their levels are left out of the gap.", "check_against_measurements": "This method missed its check: for six elements, differences between mean shifts were 0.32 V off, where 0.25 was allowed and predicting no change gives 0.44. That supports a large change's direction, and not its size. The other quantities are unchecked. Measured with Dy alone, in other stacks: about −0.25 V from a 1 nm cap, of which an unknown share reached the interface (Van Elshocht et al., Journal of Vacuum Science and Technology B 27, 209, 2009). No measured shift was compared for Nb.", "limits": "There is no silicon channel, gate metal or fixed charge, and the layer was put at the interface by hand. The potentials have no explicit long-range electrostatics. PET-MAD's energies favour large dipoles more than r²SCAN's do, so it probably exaggerates differences between layers. The slab's free faces can set its gap. The melt's height is fixed by an assumed volume for each oxide, which the added thickness mostly repeats.", "note": "This is one small glass. Its step scatters from glass to glass by 0.6 to 1.2 V, depending on the layer, so only the mean of many is a prediction. A state's shares are as our DFT code divides it among the atoms, and another division would give other shares.", "caution": "Some of these results are doubtful; see the notes after them.", "zero_of_the_shifts": "The blank only adds HfO₂ to HfO₂, which should shift nothing, yet its vacuum step lies 0.26 ± 0.05 V from that of the stack with no layer, for an unknown cause. So the zero of these shifts is unsure by about that much, and those from the blank were mostly more negative than the measured ones.", "threshold_shift_of_all_cells_V": {"mean": -0.32, "standard_error": 0.066, "cells": 128, "mean_from_the_stack_with_no_layer": -0.056}, "r2SCAN": {"vacuum_step_hafnia_less_silica_eV": -0.732, "slab_gap_eV": 3.834, "highest_filled_state_shares": {"O": 0.96, "Si": 0.0, "Hf": 0.04, "Nb": 0.0, "Dy": 0.0}, "lowest_empty_state_shares": {"O": 0.35, "Si": 0.01, "Hf": 0.11, "Nb": 0.49, "Dy": 0.03}, "threshold_shift_V": -0.913, "largest_force_left_eV_per_angstrom": 0.104, "dopants": {"Dy": {"effective_coordination_number": 5.19, "oxygen_bond_angstrom": 2.251, "share_of_its_oxygens_on_Si": 0.5, "share_of_its_oxygens_on_Hf": 0.64}, "Nb": {"effective_coordination_number": 4.29, "oxygen_bond_angstrom": 1.888, "share_of_its_oxygens_on_Si": 0.33, "share_of_its_oxygens_on_Hf": 0.44}}, "Si_O_Si_bridges": 41, "oxygens_on_one_Si": 14, "O_O_bonds": 0}, "structure_from_the_learned_potentials": {"cell_angstrom": [10.5, 10.5, 29.0], "elements": "O O O O O O Si Si Si O O O Si O Si Si Si Si O O O O O Si O O O Si O O Si O O O Si O O O Si O O Si O O O O O Si Si O Si O O O O O Si O O Si O Si O Si Si Si O O Si O O O O Hf Hf O Hf Hf O O Hf O O O Hf O O O O O O O Hf O Hf O O O O O Hf Hf O O O Hf Hf Hf O Hf O Hf O O O Hf O Hf O O O O O Hf O O O O O Hf O O Hf O Hf O O O Hf O O Hf Hf O Nb Dy Dy O O Dy O O O Dy O Nb O O O O O O Dy O Dy O", "tags": "1100110000001101000110000111010110110110110000010000101110000101010101111222211212222121212221212122212221121111211212122121111222121111111122121111111111111111111111", "positions_angstrom": [[2.271, 5.185, 12.888], [3.532, 5.52, 10.57], [2.245, 6.961, 5.833], [9.739, 0.756, 5.046], [9.784, 1.326, 9.575], [7.549, 10.151, 9.473], [4.377, 3.445, 6.614], [8.325, 4.834, 6.394], [2.793, 5.748, 6.761], [3.972, 4.904, 5.982], [1.731, 2.239, 8.684], [9.006, 8.667, 5.374], [7.929, 8.506, 15.249], [9.36, 9.88, 11.363], [6.05, 4.673, 8.622], [8.642, 0.432, 10.401], [5.438, 9.182, 6.45], [8.047, 7.608, 6.171], [8.058, 1.578, 6.817], [7.005, 3.253, 13.007], [3.925, 8.04, 10.281], [2.16, 9.079, 7.583], [0.265, 2.458, 6.623], [9.608, 6.411, 8.405], [4.755, 3.789, 8.174], [6.678, 4.008, 9.918], [8.749, 7.58, 16.263], [0.902, 1.155, 9.688], [3.973, 8.956, 5.775], [9.192, 3.741, 11.621], [6.451, 1.424, 6.694], [1.053, 4.457, 10.699], [8.445, 10.028, 15.006], [10.213, 9.863, 7.253], [10.066, 4.999, 11.169], [10.292, 5.936, 12.488], [1.187, 9.284, 5.176], [5.599, 6.184, 9.149], [9.489, 0.707, 14.617], [9.506, 5.06, 7.507], [9.506, 5.939, 9.961], [2.504, 4.561, 11.383], [5.422, 9.258, 8.093], [1.712, 4.614, 7.233], [3.032, 2.526, 6.5], [6.487, 8.022, 6.044], [5.645, 2.652, 5.982], [4.095, 6.636, 9.485], [9.346, 2.083, 5.956], [3.34, 6.514, 8.073], [2.411, 8.58, 6.047], [6.914, 4.845, 7.241], [6.306, 8.491, 15.575], [8.411, 7.38, 7.78], [1.446, 1.262, 11.221], [7.772, 1.546, 11.197], [8.294, 2.573, 12.326], [0.404, 7.352, 8.176], [8.251, 6.157, 5.457], [1.647, 2.975, 7.255], [6.047, 0.08, 5.891], [4.324, 9.309, 11.229], [5.942, 1.275, 8.227], [1.067, 6.191, 13.452], [10.173, 9.781, 5.632], [6.005, 10.413, 9.074], [8.738, 3.546, 5.473], [4.981, 10.493, 10.334], [0.667, 8.96, 8.197], [0.848, 5.391, 18.224], [3.072, 9.942, 12.042], [3.437, 3.237, 11.56], [9.088, 1.715, 13.415], [2.08, 4.449, 22.422], [9.077, 4.443, 22.428], [0.328, 0.307, 22.13], [0.333, 7.032, 23.523], [8.59, 2.911, 17.076], [3.404, 7.692, 16.981], [7.331, 5.558, 22.143], [10.304, 6.43, 16.775], [7.331, 0.309, 22.137], [5.582, 5.888, 23.954], [0.312, 3.029, 21.939], [3.829, 1.779, 23.523], [9.131, 5.846, 20.242], [2.078, 0.639, 23.94], [5.549, 7.054, 19.185], [5.577, 3.077, 23.907], [1.048, 8.09, 16.325], [2.088, 8.332, 23.886], [3.847, 8.281, 21.934], [0.324, 1.78, 23.522], [0.4, 0.033, 14.115], [3.838, 7.034, 23.522], [3.381, 2.314, 19.073], [9.084, 8.33, 23.9], [9.9, 1.589, 15.91], [2.084, 5.892, 23.946], [2.072, 3.079, 23.889], [5.583, 9.694, 22.418], [0.546, 6.349, 19.997], [9.08, 0.634, 23.948], [3.832, 0.309, 22.128], [5.588, 8.33, 23.898], [7.339, 0.261, 19.599], [3.126, 1.512, 12.616], [5.583, 4.443, 22.431], [5.544, 9.884, 20.385], [3.914, 0.541, 19.836], [1.98, 10.26, 20.254], [5.248, 3.373, 18.518], [5.574, 0.634, 23.946], [0.914, 10.446, 17.839], [4.245, 7.095, 14.368], [7.327, 1.78, 23.53], [5.335, 4.486, 20.258], [9.079, 9.693, 22.421], [9.101, 9.939, 20.352], [9.086, 5.887, 23.952], [3.837, 3.03, 21.942], [3.691, 9.903, 18.253], [3.835, 5.556, 22.138], [1.924, 8.651, 18.153], [4.835, 4.164, 14.001], [8.703, 1.379, 18.581], [3.007, 10.037, 15.159], [9.07, 3.077, 23.906], [7.325, 3.027, 21.945], [2.081, 9.698, 22.414], [5.777, 1.509, 19.108], [0.329, 5.555, 22.137], [3.971, 5.988, 19.828], [4.701, 2.892, 16.28], [0.134, 0.614, 19.528], [7.274, 9.139, 18.51], [2.094, 4.855, 20.36], [7.039, 3.785, 17.93], [2.676, 8.176, 15.135], [1.882, 3.104, 16.689], [0.327, 8.28, 21.937], [7.335, 7.034, 23.529], [1.904, 3.642, 18.602], [7.337, 8.278, 21.94], [5.715, 2.647, 14.705], [5.324, 8.584, 17.589], [1.598, 1.042, 15.934], [4.928, 1.39, 13.507], [1.086, 5.784, 15.027], [5.586, 4.276, 11.727], [10.491, 7.725, 18.626], [5.435, 8.936, 12.344], [0.482, 2.489, 19.259], [0.76, 9.611, 12.167], [9.397, 4.64, 16.629], [5.886, 7.572, 13.542], [7.334, 2.346, 15.585], [2.32, 2.361, 14.127], [1.474, 7.755, 13.336], [6.05, 6.23, 12.362], [7.799, 7.768, 13.79], [0.954, 9.915, 9.536], [7.626, 7.332, 19.882], [3.741, 4.85, 18.184], [2.951, 4.23, 15.229], [2.421, 7.38, 19.675]]}, "structure_after_r2SCAN": {"cell_angstrom": [10.5, 10.5, 29.0], "elements": "O O O O O O Si Si Si O O O Si O Si Si Si Si O O O O O Si O O O Si O O Si O O O Si O O O Si O O Si O O O O O Si Si O Si O O O O O Si O O Si O Si O Si Si Si O O Si O O O O Hf Hf O Hf Hf O O Hf O O O Hf O O O O O O O Hf O Hf O O O O O Hf Hf O O O Hf Hf Hf O Hf O Hf O O O Hf O Hf O O O O O Hf O O O O O Hf O O Hf O Hf O O O Hf O O Hf Hf O Nb Dy Dy O O Dy O O O Dy O Nb O O O O O O Dy O Dy O", "tags": "1100110000001101000110000111010110110110110000010000101110000101010101111222211212222121212221212122212221121111211212122121111222121111111122121111111111111111111111", "positions_angstrom": [[2.304, 5.294, 12.801], [3.555, 5.492, 10.525], [2.245, 6.961, 5.833], [9.739, 0.756, 5.046], [9.785, 1.337, 9.522], [7.567, 10.14, 9.385], [4.377, 3.445, 6.614], [8.325, 4.834, 6.394], [2.793, 5.748, 6.761], [3.972, 4.904, 5.982], [1.731, 2.239, 8.684], [9.006, 8.667, 5.374], [7.86, 8.68, 15.258], [9.282, 9.913, 11.319], [6.05, 4.673, 8.622], [8.614, 0.46, 10.327], [5.438, 9.182, 6.45], [8.047, 7.608, 6.171], [8.058, 1.578, 6.817], [7.018, 3.378, 12.876], [3.962, 8.03, 10.256], [2.16, 9.079, 7.583], [0.265, 2.458, 6.623], [9.608, 6.411, 8.405], [4.755, 3.789, 8.174], [6.702, 4.003, 9.894], [8.627, 7.8, 16.37], [0.898, 1.172, 9.689], [3.973, 8.956, 5.775], [9.214, 3.742, 11.492], [6.451, 1.424, 6.694], [1.073, 4.48, 10.654], [8.432, 10.178, 14.98], [10.213, 9.863, 7.253], [10.089, 5.012, 11.124], [10.292, 5.944, 12.446], [1.187, 9.284, 5.176], [5.615, 6.182, 9.138], [9.453, 0.844, 14.511], [9.506, 5.06, 7.507], [9.509, 5.98, 9.956], [2.522, 4.533, 11.351], [5.422, 9.258, 8.093], [1.712, 4.614, 7.233], [3.032, 2.526, 6.5], [6.487, 8.022, 6.044], [5.645, 2.652, 5.982], [4.111, 6.632, 9.472], [9.346, 2.083, 5.956], [3.34, 6.514, 8.073], [2.411, 8.58, 6.047], [6.914, 4.845, 7.241], [6.229, 8.708, 15.477], [8.411, 7.38, 7.78], [1.418, 1.282, 11.222], [7.714, 1.595, 11.059], [8.251, 2.629, 12.175], [0.404, 7.352, 8.176], [8.251, 6.157, 5.457], [1.647, 2.975, 7.255], [6.047, 0.08, 5.891], [4.33, 9.324, 11.173], [5.942, 1.275, 8.227], [1.096, 6.303, 13.325], [10.173, 9.781, 5.632], [6.014, 10.412, 9.056], [8.738, 3.546, 5.473], [4.989, 10.512, 10.294], [0.667, 8.96, 8.197], [0.856, 5.764, 17.962], [3.044, 9.908, 11.925], [3.434, 3.224, 11.58], [9.012, 1.756, 13.265], [2.124, 4.74, 22.063], [9.122, 4.734, 22.069], [0.373, 0.599, 21.771], [0.378, 7.324, 23.164], [8.652, 3.244, 16.862], [3.435, 8.262, 16.632], [7.376, 5.849, 21.784], [10.337, 6.719, 16.523], [7.376, 0.6, 21.778], [5.627, 6.18, 23.595], [0.357, 3.32, 21.58], [3.874, 2.071, 23.164], [9.2, 6.269, 19.883], [2.123, 0.931, 23.581], [5.668, 7.464, 18.898], [5.621, 3.368, 23.548], [1.07, 8.411, 15.993], [2.133, 8.624, 23.527], [3.892, 8.573, 21.576], [0.369, 2.072, 23.163], [0.365, 0.187, 14.013], [3.882, 7.326, 23.163], [3.417, 2.737, 18.823], [9.128, 8.621, 23.541], [9.89, 1.842, 15.72], [2.128, 6.184, 23.587], [2.116, 3.37, 23.53], [5.628, 9.986, 22.059], [0.616, 6.755, 19.735], [9.124, 0.926, 23.589], [3.877, 0.6, 21.769], [5.632, 8.622, 23.539], [7.354, 0.695, 19.346], [3.121, 1.436, 12.774], [5.627, 4.735, 22.072], [5.538, 10.202, 19.987], [3.925, 0.958, 19.536], [2.014, 10.574, 19.93], [5.283, 3.744, 18.195], [5.619, 0.925, 23.587], [0.842, 10.784, 17.591], [4.182, 7.284, 14.181], [7.372, 2.072, 23.171], [5.379, 4.849, 19.919], [9.123, 9.985, 22.062], [9.101, 10.179, 19.999], [9.131, 6.178, 23.593], [3.882, 3.321, 21.583], [3.618, 10.452, 17.877], [3.88, 5.848, 21.779], [1.915, 9.043, 17.853], [4.955, 4.426, 13.908], [8.755, 1.824, 18.448], [2.934, 10.504, 14.528], [9.115, 3.369, 23.547], [7.37, 3.319, 21.586], [2.126, 9.99, 22.056], [5.79, 1.905, 18.866], [0.374, 5.846, 21.778], [4.075, 6.375, 19.505], [4.712, 3.131, 16.126], [0.147, 0.964, 19.29], [7.319, 9.713, 18.096], [2.165, 5.254, 20.038], [7.081, 4.148, 17.613], [2.713, 8.564, 14.804], [1.876, 3.443, 16.467], [0.372, 8.571, 21.578], [7.38, 7.326, 23.17], [1.936, 4.021, 18.342], [7.382, 8.57, 21.581], [5.776, 2.862, 14.575], [5.309, 9.086, 17.471], [1.568, 1.407, 15.758], [4.996, 1.578, 13.425], [1.126, 5.989, 14.907], [5.531, 4.362, 11.648], [10.541, 8.132, 18.378], [5.47, 9.017, 12.288], [0.542, 2.823, 18.947], [0.702, 9.716, 12.078], [9.446, 4.941, 16.316], [5.919, 7.633, 13.454], [7.367, 2.529, 15.46], [2.34, 2.66, 14.032], [1.464, 7.866, 13.143], [6.097, 6.335, 12.239], [7.818, 7.846, 13.837], [0.941, 9.92, 9.533], [7.853, 7.874, 19.383], [3.791, 5.261, 17.83], [3.049, 4.544, 15.068], [2.519, 7.75, 19.298]]}, "notes_on_the_results": {"known_limit": "Where our DFT code holds a lanthanide's 4f shell in the core, it uses pslibrary's PAW files with an added f projector. That projector was set by agreement with VASP, so a repeat in VASP isn't wholly independent. "}, "run_times": ["melt and quench of 2 cells with the learned potential PET-MAD, 64 runs (166 atoms): 2,020 to 5,031 s each on 4 vCPUs (AMD EPYC, Intel Xeon).", "r²SCAN relaxation in our DFT code, 128 runs (166 atoms): 117 to 952 s each on 16 vCPUs (AMD EPYC, Intel Xeon).", "HSE06 single point in our DFT code, 4 runs (166 atoms): 514 to 1,185 s each on 16 vCPUs (AMD EPYC, Intel Xeon)."]}